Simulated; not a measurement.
{"formula": "MgTiO3", "space_group": "R-3", "property": "the optical frequencies, with the atoms that move in each", "method": {"name": "lattice dynamics at Γ, starting from the crystal as relaxed in r²SCAN", "program": "our DFT code", "run_in": "r²SCAN", "as_run": ["Our DFT code calculated the vibrations at Γ by perturbation theory in r²SCAN, for the relaxed crystal."], "in_general": "The harmonic frequencies at the zone centre of the primitive cell are calculated in the ground state's own method and magnetic order, for a metal or an insulator. They leave out the longitudinal shift, anharmonicity and the rest of the zone, so they can't show that a crystal is stable. Against 15 or more crystals' measurements, r²SCAN's and HSE06's highest frequency was typically 2 or 3% off, more if soft. Our DFT code gives the force constants, or VASP the forces on displaced atoms, from which our own scripts take them. The scripts impose the crystal's symmetry and the acoustic sum rule, and find the modes."}, "notes": ["Our DFT code calculated the vibrations at Γ by perturbation theory in r²SCAN, for the relaxed crystal."], "structure": {"cell": {"a": 5.054, "c": 13.879}, "sites": [["Mg", "6c", 0, 0, 0.1454], ["Ti", "6c", 0, 0, 0.356], ["O", "18f", 0.0177, 0.3717, 0.92]], "relaxed_in": "r²SCAN", "starting_structure": "a measured one from the Crystallography Open Database"}, "values": {"lowest_optical_vibration_at_Γ_in_cm⁻¹": 227, "highest_vibration_at_Γ_without_the_longitudinal_shift_in_cm⁻¹": 717}, "notes_on_the_results": {"notes": ["Optical vibrations at Γ in cm⁻¹, each with the element that has the largest share of its kinetic energy: 227 (76% Ti), 269 (×2, 43% O), 287 (×2, 85% O), 307 (74% Mg), 310 (57% O), 324 (×2, 48% Ti), 326 (×2, 55% Mg), 353 (×2, 59% Mg), 398 (97% O), 410 (49% O), 446 (×2, 93% O), 487 (×2, 64% O), 494 (99% O), 506 (61% O), 552 (×2, 86% O), 648 (×2, 84% O), 713 (93% O), 717 (98% O). In a polar crystal these are the transverse frequencies.", "Each element's frequency in cm⁻¹, if one of its atoms moved in every primitive cell, all in step, with the other atoms held, as a root mean square over sites and directions: Mg 322, Ti 356 and O 472. The root mean square of all the frequencies at Γ, with the three acoustic ones as zero, is 424 cm⁻¹."]}, "run_times": {"this_calculation": ["Our DFT code, r²SCAN DFPT Γ-point phonons with their ground state (10 atoms, 98 k-points): 56 s on 16 vCPUs (Intel Xeon)."]}}